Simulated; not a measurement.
{"film": "Ru", "face": "Ru(10-15)", "precursor": "Ru(Me-amd)2(CO)2", "co_reactants": ["O2"], "abbreviations": {"HMe-amd": "N,N'-dimethylacetamidine, C4H10N2", "Me-amd": "N,N'-dimethylacetamidinate, C4H9N2"}, "about": "A calculated cycle of thermal atomic layer deposition (ALD), in growth on one face of the film itself, so it says nothing of nucleation on another material. Its values are calculated, and use a measurement only where they say so. The precursor and the process may never have been tried, and volatility wasn't calculated. * marks an adsorbed species, (g) a gas and (s) a solid. Formulas show which atoms are joined, and no multiple bonds.", "caveat": "In rev-vdW-DF2's tests of this slab with Cl, CO and an adatom, a finer k-mesh than the energies' moved an energy of adsorption by up to 0.01 eV (0.6%), a wider cell (where the site was the same) by 0.01 eV (0.6%), and more held layers by 0.13 eV (7.0%), where the percentages are of those energies' mean size.", "series": ["Thermal ALD on Ru(10-15) with O2, in which the metal's precursor changes", "Thermal ALD on Ru(10-15) from Ru(Me-amd)2(CO)2, in which the co-reactant changes", "Thermal ALD from Ru(Me-amd)2(CO)2 and O2, in which the film or its face changes"], "conditions": "Ru(Me-amd)2(CO)2 at 10 Pa for 2 s, then O2 at 100 Pa for 10 s, each followed by 5 s in vacuum.", "method": {"slab": "The slab was cut from the crystal at rev-vdW-DF2's lattice (a = 2.711, c = 4.276 Å), and is 7.2 Å thick, with its lowest 50% of atoms held. It has narrow (0001) terraces, between steps of both close-packed sorts.", "dft": "Plane-wave PAW DFT in our DFT code. Each adsorbed fragment and each step was calculated alone on a slab about 11 to 14 Å wide. Learned potentials proposed poses and paths, and rev-vdW-DF2 gave the structures and the adsorbates' harmonic vibrations. r²SCAN+rVV10, optB88-vdW and RPBE are single points on those. optB88-vdW is close kin to rev-vdW-DF2, so their agreement shows little. RPBE has no dispersion, and can leave a molecule unbound on those structures, which acts as a false barrier to its landing, so its kinetics means little for bulky precursors.", "network": "The steps were listed by rule: the loss of each ligand, the scissions of small fragments, chosen transfers of H and of ligands, and the ways to volatile products. A step outside that list may be faster. A metal complex or silane that any of our cycles doses is taken only in the pose in which it lands, even where a step makes it on the face. Some have a form that is lower by 0.2 to about 2 eV, so such a step can be far too slow. A larger ligand breaks down only by the one or two routes that a rough search with the learned potential PET-MAD found easiest, and takes H in one order. That choice matters: for one Ru precursor, adding other cycles' carbon fragments cut the growth 7 to 600 times, and the precursor's own deposition thousands of times.", "rates": "Harmonic transition-state theory, on the adsorbates' own modes less a saddle's lowest, with those under 50 cm⁻¹ raised to that, and ideal gases with their full entropy. There's no tunnelling, and equivalent paths count once. Diffusion and a molecule's landing in its adsorbed state are assumed to have no barrier. An atom joins or leaves a solid, with no barrier, as a bare adatom. On a flat face a lone one usually lies well above the solid, so the last ligand may leave more easily at a real step or island. A metal atom can also do so with one of the face's O, as at a kink, and in a further run with one halogen. Either can give etching, which may or may not be real. Where DFT's layers of a compound film's own elements, or of Al or Zn, gather into islands, atoms also pass straight between those and the solids, which can speed etching as well as growth, though a step's values are a lone adatom's. Other atoms first have to leave theirs.", "simulation": "Our own mean-field rate equations, with 15 sites a nm² and nothing fitted to measurements, ran from the clean face for up to 100 cycles. Residues can go on building up for thousands, so even a growth that isn't marked as still changing may later fall, or stop. By-products never return, one with a metal, Si or B but no C or H leaves no faster than its vapour pressure in that functional allows (where it isn't also a reactant, and the calculated solids and 100 Pa of O2 can make it up; RPBE's is often many powers of ten above the others', and can give false etching), and the face keeps its structure. In a cycle, residues stay on top and block the face, and a solid that their chemical potentials favour is only noted. The precursor was also run by itself, on the steps that all its cycles on this face share, and once more with its metal's carbides, nitrides, oxides and phosphides free to grow and one atomic layer of the film within reach. Any carbon of its own can also become graphite, with no barrier, in a third such run, and in no other. In those three its own O, and its N except on a nitride, are crowded as its other fragments are. No other solid has a surface of its own, so the model can miss the growth of an oxide that ends a real window. The cycles ended sooner only where they repeated exactly, or were very slow to integrate. Any others are marked as still changing if their deposit varied by over 5% plus 0.005 atoms a nm² in the last 30, unless they swing. A swing's mean can depend on the time steps. Bare foreign adatoms that are under 1e-20 a site name no solid, unless the face also holds islands of them, or bare carbon chains.", "crowding": "A fragment's binding weakens as in DFT's layers of it, or of one with the same two or more atoms other than H, and steeply beyond the densest, which a small cell can make too sharp for a large ligand. Any other, and NH3, is raised by the layer's spreading pressure times its van der Waals footprint, and if it's volatile by at most its binding. Any attraction in DFT's layers is left out, unless single atoms gather into islands. A gas with a calculated vapour pressure counts as volatile above 1e-4 Pa, a sharp switch that can itself start or stop the growth. Only this cycle's own layers lend their curves, so another cycle on this face may crowd the same fragment differently. A molecule that may lie on top of the layer takes almost no room, so one that evaporates slowly can pile up past a layer. A metal complex's saddle is raised as its reactants are, and any other by the mean of its two sides. There are no hydrogen bonds between unlike species, so NH3 and H2O are hindered too much. In 5678 of our rev-vdW-DF2 calculations of a fragment or a saddle in a layer of another, made after this rule was chosen, the mean rise was 0.52 eV, and 0.80 eV by this rule, whose mean error was 0.50 eV (77% of the rises' mean size). 40% of those layers were of O, CO, Cl or F, and 75% on pure metals. A full layer can jam, since a step's products need their whole size in it, which can give a false lack of growth. Growth can be very sensitive to those sizes: making one residue 7% smaller cut one cycle's a hundredfold, and giving fragments that differ only in H their own sizes, in place of one, moved some onsets by over 200 K, in several functionals alike. The model also assumes that H crowds only H, that bare metal atoms crowd only each other, that a co-reactant's own O, N, halogen, Si, B, Al or Zn species crowd only each other (but for O beside a halide or oxide precursor), and that all the rest crowd each other. In DFT's layers those groups do crowd each other. The assumption stands in for a real layer's defects and for reactions on top of it, so the groups' amounts can add up to more than a real face holds. One further run has a single group. Where a layer was calculated in two cells, and its lone fragment binds more strongly in the wider one than in the narrower, that gain is left out, as is any smaller repulsion. Here an adsorbed metal atom with two or more O and nothing else is crowded as those O are, since by its footprint it would take the place of a layer of O. DFT's few cells of such oxides among O crowd them less than that, so their escape may be underestimated."}, "checks_against_measurements": ["This model missed our pass mark against published processes (70% of each outcome right, and temperatures within 50 K, better than guessing their median and 75% in order). So did an earlier version, whose cases guided its changes. It ran at its own doses, on flat faces, and is fitted to no case, but wasn't built blind to any. Growth counted, self-limited or not, at any temperature that the paper tried, unless one foreign solid stayed favoured. The figures are rev-vdW-DF2's. Its new cases are too few for a pass. Of 6 processes that grew the metal, it grew it in 3, but all of those are just old cases with one more dose. In 6 that grew an oxide or a nitride, it grew no metal, but nothing else either. For 7 precursors, its temperatures of decomposition were a mean 219 K from the published ones (42% of the absolute temperature; +162 K with its sign), or 120 K (23%; +40 K) if their carbon can become graphite, against 85 K for guessing their median. Many of the published ones are only upper bounds, and one is disputed. On the old cases, which are no test of the changes, it grew the metal in 19 of the 24 that did (RPBE in 4, and rev-vdW-DF2 in 2 if every adsorbate crowds every other), and wrongly in 3 of the 11 that didn't. It was off by 78 K (16%; +58 K) in 18 lowest reported temperatures of growth, against 47 K for guessing, and by 267 K (50%; +255 K) in 8 of decomposition, or 126 K (24%; +37 K) with graphite, against 86 K. Temperatures outside 50 to 650 °C count as those ends, and without graphite 9 of the 15 precursors didn't decompose below 650 °C. Most of the processes that grew the metal burn the ligands of Ru, Rh or Ir, and none confirms the model's growth from a chloride, or of a silicide or an aluminide.", "Against the tabulated enthalpies of 26 whole reactions of 12 precursors (halides, carbonyls and RuO₄), for each molecule of precursor, the mean absolute error was 1.57 eV (47% of the mean size) in rev-vdW-DF2, 1.59 (47%) in r²SCAN+rVV10, 1.94 (57%) in optB88-vdW and 1.76 (52%) in RPBE. Every one was too far uphill in every method, so the methods' spread doesn't show this error. VASP repeated three of them in all but RPBE, and was a further 0.05 to 0.36 eV uphill (2% to 13% of the error). In rev-vdW-DF2, 93 differences between them of over 0.3 eV (5.1 on average) were 15% off, and 95% had the right sign. So rev-vdW-DF2 missed our pass mark (0.5 eV and 15%). For 3 that burn two precursors' ligands, the mean absolute error was 5.53 eV (8.9% of the mean size) in rev-vdW-DF2, 4.46 (7.1%) in r²SCAN+rVV10, 5.67 (9.1%) in optB88-vdW and 4.88 (7.8%) in RPBE. So rev-vdW-DF2 missed our pass mark (the same).", "Against 15 barriers of small molecules on Ru, Rh, Ir and NiAl, derived from measurements (three are those of functionals that match molecular beams, one of them RPBE), the mean absolute error was 0.41 eV (46% of the mean size) in rev-vdW-DF2, 0.50 (55%) in r²SCAN+rVV10, 0.35 (39%) in optB88-vdW and 0.16 (18%) in RPBE. On average rev-vdW-DF2 put the 7 from the gas 0.56 eV (77%) too low, the 5 splittings on the surface 0.29 eV (31%) too low and the 3 recombinations 0.28 eV (22%) too high. In rev-vdW-DF2, 29 differences between them of over 0.2 eV (0.87 on average) were 58% off, and 86% had the right sign. So rev-vdW-DF2 missed our pass mark (0.2 eV and 25%, with differences under 50% off and 85% right in sign). RPBE met it. Trends between faces are barely tested. No measured case had a halogen, a precursor or a large ligand, or was on Mo or a silicide.", "Against 9 binding energies of H, O and small molecules on Ru, Rh and Ir, derived from measurements, the mean absolute error was 0.33 eV (29% of the mean size) in rev-vdW-DF2, 0.49 (43%) in r²SCAN+rVV10, 0.33 (29%) in optB88-vdW and 0.29 (25%) in RPBE. In rev-vdW-DF2, all of them were too strong. RPBE's error is mostly that of NH₃ and two alkanes, which it binds too weakly or not at all. In rev-vdW-DF2, 7 differences between them of over 0.2 eV (0.61 on average) were 25% off, and 100% had the right sign. So rev-vdW-DF2 missed our pass mark (0.2 eV and 25%, with differences under 50% off and 85% right in sign). Trends between faces are barely tested. No measured case had a halogen, a precursor or a large ligand, or was on Mo or a compound."], "this_network": {"fragments": 96, "steps": {"with a saddle": 181, "with no saddle on their lowest proposed path": 2, "with an estimated top": 3}, "layers": 17}, "how_steps_are_given": "Each functional's list is the reaction energy and the barrier (electronic, in eV), and log10 of the rate constant per second at 200, 300 and 400 °C. All are for the bare face, and count from reactants that lie apart, so crowding changes them. A rate is the constant times each reactant's coverage, and a landing's is for one site at its dose's pressure. The bonds and the prefactor are rev-vdW-DF2's, and the prefactor goes with the electronic barrier at 300 °C. The lists of fastest steps rank only scissions, chosen transfers and desorption, and not additions or most other reverse steps, which may be faster.", "cycle": {"simulation": "rev-vdW-DF2's at 325 °C", "outcome": "self-limited growth", "its last cycle's balance for each Ru atom, to two figures, without traces but with side reactions, which an endless supply of gas can make huge": "Ru(Me-amd)2(CO)2(g) + 1.4 O2(g) → Ru(s) + 1.3 CH3NC(CH3)NCH2(g) + 1.3 CO2(g) + 1.3 HCN(g) + 2.1 CO(g) + 2.9 H2(g) + 0.15 H2O(g)", "doubt": "For its gases to leave at 325 °C, the model's crowding has to weaken their binding: CH3NC(CH3)NCH2's by at least 1.3 eV. On a real face they may stay, or react in another way.", "route": "One closed route along that cycle's net flows, for one unit of Ru. Others run beside it, so its net reaction needn't be the balance. On balance this route takes up no O2.", "net": {"reaction": "Ru(Me-amd)2(CO)2(g) → Ru(s) + 2 CH3NC(CH3)NCH2(g) + 2 CO(g) + H2(g)", "electronic energy, and free energy at 200, 300 and 400 °C with each gas at 1 bar, in eV": {"rev-vdW-DF2": [4.64, 1.37, 0.79, 0.21], "r²SCAN+rVV10": [5.06, 1.79, 1.21, 0.63], "optB88-vdW": [4.64, 1.37, 0.79, 0.21], "RPBE": [3.76, 0.49, -0.09, -0.67]}, "agreement": "The functionals disagree on the sign at 300 °C, where they differ by up to 1.30 eV, or 181% of its mean size.", "by_other_methods": {"about": "Enthalpy at 298 K, partly from measurement. The gases and the solid's free atoms are in each method, in Gaussians, with rev-vdW-DF2's vibrations. The atoms condense by their elements' measured enthalpies of sublimation (CRC Handbook, 2000), and a compound forms from its elements in rev-vdW-DF2. It has no spin–orbit coupling, whose lowering of a heavy atom would put deposition further downhill. No rate or simulation uses it. Against the tabulated enthalpies of 12 reductions of gaseous halides and oxides by H₂, the mean absolute error was 0.46 eV (20% of the mean size) in ωB97M-V, 0.55 (23%) in ωB97M(2) and 0.35 (15%) in CCSD(T). So ωB97M-V missed our pass mark (0.5 eV and 15%). On the 26 reactions by which the slabs' methods were checked, the mean absolute error was 0.72 eV (21% of the mean size) in ωB97M-V, 0.85 (25%) in ωB97M(2) and 0.32 (9.4%) in CCSD(T). On the 3 that burn ligands, the mean absolute error was 1.68 eV (2.7% of the mean size) in ωB97M-V, 1.68 (2.7%) in ωB97M(2) and 0.32 (2.1%) in CCSD(T) (on the 1 that gave a value). No scored case had Rh or Ir.", "enthalpy_at_25_°C_eV": {"CCSD(T)": 3.5, "ωB97M-V": 3.1, "ωB97M(2)": 3.92}}}, "doses": [{"dose": "Ru(Me-amd)2(CO)2", "sum": "Ru(Me-amd)2(CO)2(g) → Ru(s) + 2 CH3NC(CH3)NCH2(g) + 2 CO(g) + H2(g)", "steps": [{"step": "Ru(Me-amd)2(CO)2(g) → Ru(Me-amd)2(CO)2*", "rev-vdW-DF2": [-5.67, 0.0, 3.6, 3.6, 3.6], "r²SCAN+rVV10": [-6.44, 0.0, 3.6, 3.6, 3.6], "optB88-vdW": [-5.54, 0.0, 3.6, 3.6, 3.6], "RPBE": [-1.88, 0.0, 3.6, 3.6, 3.6]}, {"step": "Ru(Me-amd)2(CO)2* → Ru(Me-amd)(CO)2* + Me-amd*", "rev-vdW-DF2": [-1.55, 0.14, 11.5, 11.8, 12.0], "r²SCAN+rVV10": [-1.64, 0.12, 11.8, 12.0, 12.2], "optB88-vdW": [-1.56, 0.08, 12.2, 12.4, 12.5], "RPBE": [-2.07, 0.04, 12.5, 12.6, 12.7], "bonds_at_the_saddle": "Ru–N 2.56 Å", "log10_prefactor": 13.0}, {"step": "Ru(Me-amd)(CO)2* → Ru(Me-amd)(CO)* + CO*", "rev-vdW-DF2": [-0.17, 0.08, 12.0, 12.2, 12.3], "r²SCAN+rVV10": [-0.22, 0.09, 11.8, 12.0, 12.2], "optB88-vdW": [-0.1, 0.04, 12.4, 12.5, 12.6], "RPBE": [-0.2, 0.0, 13.0, 13.1, 13.1], "bonds_at_the_saddle": "Ru–C 2.26 Å", "log10_prefactor": 12.9}, {"step": "Ru(Me-amd)(CO)* → Ru(Me-amd)* + CO*", "rev-vdW-DF2": [-0.17, 0.15, 11.4, 11.6, 11.8], "r²SCAN+rVV10": [-0.23, 0.21, 10.7, 11.1, 11.4], "optB88-vdW": [-0.09, 0.1, 11.9, 12.1, 12.2], "RPBE": [0.1, 0.1, 11.6, 11.8, 12.0], "bonds_at_the_saddle": "Ru–C 2.36 Å", "log10_prefactor": 12.9}, {"step": "Ru(Me-amd)* → Ru* + Me-amd*", "note": "Its lowest proposed path had no saddle. Any further barrier is the height of a pose on that path over the lowest one.", "rev-vdW-DF2": [-0.16, 0.25, 11.0, 11.6, 12.0], "r²SCAN+rVV10": [-0.18, 0.3, 10.6, 11.2, 11.6], "optB88-vdW": [-0.17, 0.22, 11.4, 11.8, 12.2], "RPBE": [-0.17, 0.13, 12.4, 12.7, 12.9], "log10_prefactor": 13.8}, {"step": "Me-amd* → CH3NC(CH3)NCH2* + H*", "times": "2", "rev-vdW-DF2": [-0.16, 0.67, 7.3, 8.3, 9.0], "r²SCAN+rVV10": [-0.19, 0.7, 7.0, 8.1, 8.8], "optB88-vdW": [-0.1, 0.77, 6.3, 7.5, 8.3], "RPBE": [-0.09, 0.85, 5.5, 6.8, 7.7], "bonds_at_the_saddle": "C–H 1.54 Å", "log10_prefactor": 14.2}, {"step": "CH3NC(CH3)NCH2* → CH3NC(CH3)NCH2(g)", "times": "2", "rev-vdW-DF2": [3.74, 3.74, -20.5, -13.6, -8.9], "r²SCAN+rVV10": [4.12, 4.12, -24.5, -17.0, -11.7], "optB88-vdW": [3.71, 3.71, -20.1, -13.4, -8.6], "RPBE": [2.32, 2.32, -5.3, -1.1, 1.8], "log10_prefactor": 19.2}, {"step": "CO* → CO(g)", "times": "2", "rev-vdW-DF2": [2.17, 2.17, -6.0, -2.1, 0.7], "r²SCAN+rVV10": [2.4, 2.4, -8.5, -4.1, -1.1], "optB88-vdW": [2.03, 2.03, -4.6, -0.9, 1.7], "RPBE": [1.42, 1.42, 2.0, 4.5, 6.3], "log10_prefactor": 17.0}, {"step": "2 H* → H2*, with no saddle by assumption", "note": "Many starts of H2* fell apart as they relaxed on the learned potential PET-MAD, so the simulation lets it split and rejoin with no saddle, beside any path that has one. DFT didn't test that.", "reaction_energy_eV": {"rev-vdW-DF2": 0.68, "r²SCAN+rVV10": 0.75, "optB88-vdW": 0.67, "RPBE": 0.64}}, {"step": "H2* → H2(g)", "rev-vdW-DF2": [0.61, 0.61, 7.9, 9.0, 9.7], "r²SCAN+rVV10": [0.76, 0.76, 6.3, 7.6, 8.5], "optB88-vdW": [0.55, 0.55, 8.5, 9.5, 10.1], "RPBE": [0.41, 0.41, 10.0, 10.7, 11.1], "log10_prefactor": 14.3}, {"step": "Ru* → Ru(s)", "reaction_energy_eV": {"rev-vdW-DF2": -0.42, "r²SCAN+rVV10": -0.42, "optB88-vdW": -0.39, "RPBE": -0.36}}]}]}, "competing_reactions": {"fastest_steps_of_each_reactant_and_ligand": {"Ru(Me-amd)2(CO)2*": [{"step": "Ru(Me-amd)2(CO)2* → Ru(Me-amd)(CO)2* + Me-amd*", "values": "as above"}, {"step": "Ru(Me-amd)2(CO)2* → Ru(Me-amd)2(CO)* + CO*", "note": "Its top is the highest of several saddles.", "rev-vdW-DF2": [-1.06, 0.45, 8.1, 8.9, 9.5], "r²SCAN+rVV10": [-1.11, 0.54, 7.1, 8.1, 8.8], "optB88-vdW": [-1.07, 0.48, 7.8, 8.7, 9.3], "RPBE": [-1.18, 0.49, 7.6, 8.5, 9.2], "bonds_at_the_saddle": "Ru–C 3.23 Å", "log10_prefactor": 12.9}, {"step": "Ru(Me-amd)2(CO)2* → Ru(CH3NC(CH3)NCH2)(Me-amd)(CO)2* + H*", "note": "Its top is the highest of several saddles.", "rev-vdW-DF2": [-0.29, 0.73, 7.2, 8.3, 9.1], "r²SCAN+rVV10": [-0.34, 0.82, 6.3, 7.6, 8.5], "optB88-vdW": [-0.24, 0.87, 5.8, 7.1, 8.1], "RPBE": [-0.15, 0.93, 5.2, 6.6, 7.7], "bonds_at_the_saddle": "C–H 1.58 Å", "log10_prefactor": 14.8}, {"step": "Ru(Me-amd)2(CO)2* → Ru(Me-amd)2(CO)2(g)", "rev-vdW-DF2": [5.67, 5.67, -35.4, -24.9, -17.5], "r²SCAN+rVV10": [6.44, 6.44, -43.6, -31.6, -23.3], "optB88-vdW": [5.54, 5.54, -34.1, -23.8, -16.6], "RPBE": [1.88, 1.88, 4.9, 8.4, 10.8], "log10_prefactor": 25.0}], "O2*": [{"step": "O2* → 2 O*", "rev-vdW-DF2": [-3.57, 0.0, 13.0, 13.0, 13.0], "r²SCAN+rVV10": [-3.83, 0.02, 12.8, 12.9, 12.9], "optB88-vdW": [-3.57, 0.0, 13.0, 13.1, 13.1], "RPBE": [-3.41, 0.0, 13.0, 13.1, 13.1], "bonds_at_the_saddle": "O–O 1.51 Å", "log10_prefactor": 13.1}, {"step": "O2* → O2(g)", "rev-vdW-DF2": [2.83, 2.83, -13.4, -8.3, -4.7], "r²SCAN+rVV10": [2.8, 2.8, -13.1, -8.0, -4.4], "optB88-vdW": [2.86, 2.86, -13.8, -8.6, -4.9], "RPBE": [2.23, 2.23, -7.0, -3.0, -0.2], "log10_prefactor": 16.6}], "Me-amd*": [{"step": "Me-amd* → CH3NC(CH3)NCH2* + H*", "values": "as above"}, {"step": "Me-amd* + O* → CH3NC(CH3)NCH2* + OH*", "rev-vdW-DF2": [0.23, 1.62, -3.4, -0.7, 1.3], "r²SCAN+rVV10": [0.24, 1.64, -3.6, -0.8, 1.1], "optB88-vdW": [0.27, 1.71, -4.4, -1.5, 0.5], "RPBE": [0.25, 1.95, -6.9, -3.6, -1.2], "bonds_at_the_saddle": "C–H 1.51 Å, H–O 1.15 Å", "log10_prefactor": 13.6}], "CO*": [{"step": "CO* → C* + O*", "rev-vdW-DF2": [-0.33, 0.89, 3.5, 5.1, 6.2], "r²SCAN+rVV10": [-0.4, 0.94, 3.0, 4.7, 5.9], "optB88-vdW": [-0.28, 0.9, 3.3, 5.0, 6.1], "RPBE": [-0.35, 0.93, 3.1, 4.8, 6.0], "bonds_at_the_saddle": "C–O 1.93 Å", "log10_prefactor": 13.0}, {"step": "CO* → CO(g)", "values": "as above"}]}, "the_precursor_alone": {"about": "One dose and purge of the precursor on the clean face at 400 °C, in rev-vdW-DF2's simulation.", "gases_given_off_less_taken_up_per_nm2": {"H2(g)": 35, "CO(g)": 20, "HCN(g)": 17, "CH3NC(CH3)NCH2(g)": 11, "Ru(Me-amd)2(CO)2(g)": -9.9, "N2(g)": 0.1, "CO2(g)": 0.014}, "left_on_each_nm2": {"C2*": 8.6}, "doubt": "For its gases to leave at 400 °C, the model's crowding has to weaken their binding: CH3NC(CH3)NCH2's by at least 1.1 eV. On a real face they may stay, or react in another way.", "one_of_its_routes": "Ru(Me-amd)2(CO)2(g) → Ru(s) + 2 CH3NC(CH3)NCH2(g) + 2 CO(g) + H2(g)", "steps": [{"step": "Ru(Me-amd)2(CO)2(g) → Ru(Me-amd)2(CO)2*", "values": "as above"}, {"step": "Ru(Me-amd)2(CO)2* → Ru(Me-amd)(CO)2* + Me-amd*", "values": "as above"}, {"step": "Ru(Me-amd)(CO)2* → Ru(Me-amd)(CO)* + CO*", "values": "as above"}, {"step": "Ru(Me-amd)(CO)* → Ru(Me-amd)* + CO*", "values": "as above"}, {"step": "Ru(Me-amd)* → Ru* + Me-amd*", "values": "as above"}, {"step": "Me-amd* → CH3NC(CH3)NCH2* + H*", "times": "2", "values": "as above"}, {"step": "CH3NC(CH3)NCH2* → CH3NC(CH3)NCH2(g)", "times": "2", "values": "as above"}, {"step": "CO* → CO(g)", "times": "2", "values": "as above"}, {"step": "2 H* → H2*, with no saddle by assumption", "values": "as above"}, {"step": "H2* → H2(g)", "values": "as above"}, {"step": "Ru* → Ru(s)", "values": "as above"}]}, "by_thermodynamics": {"about": "Each reactant's most favourable overall reaction by itself or with the film, whatever its rate, among the calculated solids and this network's gases, by rev-vdW-DF2's free energy at 300 °C.", "Ru(Me-amd)2(CO)2": {"reaction": "Ru(Me-amd)2(CO)2(g) → Ru(s) + 9/2 C(s) + CO2(g) + 2 N2(g) + 9/2 CH4(g)", "electronic energy, and free energy at 200, 300 and 400 °C with each gas at 1 bar, in eV": {"rev-vdW-DF2": [-3.36, -7.7, -8.5, -9.28], "r²SCAN+rVV10": [-3.4, -7.74, -8.54, -9.33], "optB88-vdW": [-3.38, -7.72, -8.52, -9.3], "RPBE": [-4.24, -8.58, -9.38, -10.17]}, "agreement": "The functionals agree on the sign at 300 °C, where they differ by up to 0.88 eV, or 10% of its mean size."}, "O2": {"reaction": "Ru(s) + O2(g) → RuO2(s)", "electronic energy, and free energy at 200, 300 and 400 °C with each gas at 1 bar, in eV": {"rev-vdW-DF2": [-3.52, -2.56, -2.37, -2.18], "r²SCAN+rVV10": [-3.73, -2.77, -2.58, -2.4], "optB88-vdW": [-3.79, -2.83, -2.64, -2.45], "RPBE": [-2.5, -1.54, -1.35, -1.16]}, "agreement": "The functionals agree on the sign at 300 °C, where they differ by up to 1.29 eV, or 58% of its mean size."}}, "decomposition_in_the_gas": {"method": "Single points in Gaussian bases in our DFT code, on PBE0-D3(BJ) structures, for the single steps that a search with the learned potential OrbMol-v2 found likeliest. Saddles have transition-state theory's rates, and bonds that break without one a ceiling, from rejoining at every collision. The rates are for 10 Pa of the vapour in 100 Pa of N2, and are forward ones alone, so less is lost where the products rejoin. Surfaces, chains and routes of several steps aren't counted, and can be far faster. Against 5 measured rates of silanes' and aluminium alkyls' eliminations at high pressure, the rates were off by a mean factor of 18.1 in ωB97M-V, 19.8 in PBE0-D3(BJ) and 86.0 in r²SCAN-D4. As free-energy barriers, in ωB97M-V, 8 differences between them of over 0.2 eV (0.68 on average) were 29% off, and 100% had the right sign. So ωB97M-V missed our pass mark (tenfold, with differences under 50% off and 85% right in sign). No transition metal's rate was checked, nor the slowing at low pressure. These rates aren't in the simulation.", "Ru(Me-amd)2(CO)2": {"fastest_at_400_°C": "Ru(Me-amd)2(CO)2 → Ru(Me-amd)2(CO) + CO", "log10 of a ceiling on the calculated channels' forward rate per second at 200, 300 and 400 °C": {"ωB97M-V": [0.5, 3.6, 5.7], "PBE0-D3(BJ)": [-1.7, 1.6, 4.0], "r²SCAN-D4": [-1.7, 2.1, 3.8], "ωB97M(2)": [-1.5, 2.0, 4.4], "CCSD(T)": [-0.5, 2.7, 5.0]}}, "O2": {"fastest_at_400_°C": "O2 → 2 O", "log10 of a ceiling on the calculated channels' forward rate per second at 200, 300 and 400 °C": {"ωB97M-V": [-48.3, -38.7, -32.0], "PBE0-D3(BJ)": [-49.1, -39.4, -32.5], "r²SCAN-D4": [-51.4, -41.2, -34.1], "ωB97M(2)": [-47.9, -38.4, -31.7], "CCSD(T)": [-45.8, -36.6, -30.2]}}}}, "simulated_growth": {"about": "Simulated every 25 °C. Growth is the metal's atoms a nm² in the last cycle, and counts from 0.15. It's unlimited, as in chemical vapour deposition, if it's over 30 or if a dose of the precursor by itself still deposits over a quarter as much after 200 to 1,900 s of it, on the shared steps, which lack any traps or routes that this cycle's add. That deposit may then still be changing, by tenfold or more. What one reactant deposits otherwise is named at about that share, and etching is a net loss of the metal. Such rates assume an endless supply of gas. Self-limited growth needn't be saturated, since the cycle may clear the residues that stop a reactant by itself. A window is where growth is self-limited, the metal's share of the deposit is within 9 at.% of the film's, the precursor doesn't go on depositing with its residues, and no foreign solid is named. One is named only if it's favoured at the end of every dose (in unlimited growth, of the precursor's), among the elements and the incomplete set of compounds, nearly all binary, that were calculated. The face also has to hold over one atom a nm² of each of its foreign elements, even if only in whole ligands, so a solid may be favoured within a window too. Of several, the one that gains most for each of its atoms is named, though another may be more stable. Where the cycles swing, and no solid passes that test in all of them, one that passes it in over half of them is named. Wherever growth passed those tests as self-limited, up to five cycles were also run with the precursor's dose 100 times as long, and likewise with that of any co-reactant with Al or Zn. The precursor's part of a deposit is its metal, and that co-reactant's is all the rest. Unless that part was then under 4.5 atoms a nm², or under 7.5 times the usual growth, whole runs followed with the dose 10 and 100 times as long, and one that swings gives its mean. A rise from one length to the next is steep if each usual dose's length adds over 0.15 atoms a nm², and over a quarter of the usual growth. Growth doesn't count as self-limited where that part passes 45 atoms a nm² (80 for the precursor on a metal, with a co-reactant of Si or B, or with one of Al or Zn where the precursor alone deposits under 0.15) with or after a steep rise, even if it then levels off. Where the hundredfold dose gave under 45, but over 13.5 and over 22.5 times the usual growth, a dose 1,000 times as long was run too, which counts only if its own rise is steep. All those runs start from the clean face, which a longer dose can poison sooner, so a rise can be missed. The amounts are given up to 400 °C, and not for the further runs. All four functionals put every checked deposition from a halide, a carbonyl or RuO4 too far uphill, by about half of its enthalpy's mean size, so a lack of growth, or etching, may be false even where they agree.", "doubt": "In the model all sites are alike, and each fragment and top has the best place that was found, so on this face every site can act as the step's edge, and the terraces have no paths of their own. As the precursor lands, a ligand already lets go of much of its hold on the metal, so its binding includes that, and its first barriers aren't those of the whole molecule. Whether a search finds such a form is partly chance, and can make similar precursors' binding differ by over 2 eV. The precursor's carbon has no sink in the model's main runs, so any that stays shuts the face, and limits the growth by assumption. A lack of deposition by the precursor alone, or a window's upper end, is therefore no sign that it's stable. In the other limit, if its carbon can also become graphite with no barrier, which may be too easy, the precursor alone first goes on depositing at 125 °C in rev-vdW-DF2. Only bare C atoms and chains become graphite, so any other fragments can jam the face, and delay that by over 100 K. RuO2 or RuO3 leaves as fast as its vapour pressure in the model allows at 550 to 650 °C in rev-vdW-DF2; 600 to 650 °C in r²SCAN+rVV10; 525 to 650 °C in optB88-vdW; 400 to 575 °C in RPBE. That rate is an upper bound, and the pressure can be several powers of ten off, so any etching, onset or end of growth there is unsure. Growth counts as self-limited at 125 and 250 to 500 °C in optB88-vdW, though it's unlimited at a lower temperature. Only thresholds tell the two apart, so it may still rise in step with the dose. At 125 °C in optB88-vdW the cycles don't settle, but swing, and their mean is given. Such swings need the model's uniform layer, and may not be real. Up to 400 °C the film is etched as RuO4 in only some functionals (300 to 400 °C in RPBE), so that may be their error. Near or below the simulated amounts of O*, DFT's layers rebuild the face or react, so their saturation is unsure, and a real face may go on reacting. Whether rev-vdW-DF2 has a window rests on which adsorbates are assumed to crowd each other.", "rev-vdW-DF2": {"outcomes": {"50 to 200 °C": "no growth of Ru, with solid RuO2 favoured", "225 to 500 °C": "self-limited growth", "525 to 650 °C": "etching"}, "°C": [100, 150, 200, 250, 300, 350, 400], "Ru in a cycle": [0, 0, 0, 16, 16, 16, 13], "Ru from the precursor alone, with no sink for its carbon": [0.029, 0.012, 0.0051, 0.007, 0.012, 0.015, 0.028], "Ru from the precursor alone, if its residues can form solids, and its carbon graphite, with no barrier": [0.067, 5.2, 15, 44, 110, 280, 640], "earlier_cycles_that_did_grow_where_the_last_doesn't,_if_ten_or_more": {"200 °C": 10}, "C left in broken ligands by its first dose": [10, 11, 12, 16, 17, 17, 17], "at_200_°C_where_the_cycles_give_no_growth": {"left_on_each_nm2": {"O*": 17, "CN*": 5.5, "RuO(Me-amd)*": 0.53}, "most_limiting_step": "The face is still slowly filling with O, of which the doses remove less than they bring."}}, "r²SCAN+rVV10": {"outcomes": {"50 to 200 °C": "no growth of Ru, with solid RuO2 favoured", "225 to 525 °C": "self-limited growth", "550 to 650 °C": "etching"}, "°C": [100, 150, 200, 250, 300, 350, 400], "Ru in a cycle": [0, 0, 0, 15, 11, 9.5, 9.5], "Ru from the precursor alone, with no sink for its carbon": [0, 0.027, 0.0097, 0, 0, 0, 0], "Ru from the precursor alone, if its residues can form solids, and its carbon graphite, with no barrier": [0, 0.17, 13, 38, 130, 350, 860], "C left in broken ligands by its first dose": [10, 11, 12, 17, 18, 18, 18], "at_200_°C_where_the_cycles_give_no_growth": {"left_on_each_nm2": {"O*": 17, "CN*": 6.2, "RuO(Me-amd)*": 0.38}, "most_limiting_step": "Ru(Me-amd)(CO)* → Ru(CO)* + Me-amd*, in the dose and purge of Ru(Me-amd)2(CO)2. Its barrier on the bare face is 0.53 eV. Made ten times faster both ways, it raises the growth a few cycles later from 7.4e-05 to 0.00017, the most of 1 tried that pile up no residue. Over the last 20 of 200 more cycles the mean growth is 0.0046 with that haste, and 4.3e-05 without."}}, "optB88-vdW": {"outcomes": {"50 to 75 °C": "no growth of Ru, with solid RuO2 favoured", "100 °C": "unlimited growth, with solid C favoured", "125 °C": "self-limited growth, with solid RuO2 favoured", "150 to 225 °C": "unlimited growth, with solid C favoured", "250 to 500 °C": "self-limited growth", "525 to 650 °C": "etching"}, "°C": [100, 150, 200, 250, 300, 350, 400], "Ru in a cycle": [40, 54, 56, 27, 26, 24, 20], "Ru from the precursor alone, with no sink for its carbon": [0, 0, 0.017, 0.017, 0.023, 0.023, 0.029], "Ru from the precursor alone, if its residues can form solids, and its carbon graphite, with no barrier": [0, 0, 110, 700, 3100, 8400, 18000], "where_the_layer_swings_from_cycle_to_cycle_so_that_the_last_ones'_mean_is_given": "125 °C", "C left in broken ligands by its first dose": [10, 14, 17, 18, 18, 17, 17], "at_75_°C_where_the_cycles_give_no_growth": {"left_on_each_nm2": {"O*": 18, "RuO(Me-amd)*": 1.5, "CHCNC*": 0.78, "CN*": 0.7}, "most_limiting_step": "Ru(Me-amd)(CO)* → Ru(CO)* + Me-amd*, in the dose and purge of Ru(Me-amd)2(CO)2. Its barrier on the bare face is 0.57 eV. Made ten times faster both ways, it raises the growth a few cycles later from 0.00034 to 0.01, the most of 1 tried that pile up no residue. Over the last 20 of 200 more cycles the mean growth is 0.0018 with that haste, and 0.00028 without."}}, "RPBE": {"outcomes": {"50 to 175 °C": "no growth of Ru, with solid RuO2 favoured", "200 to 225 °C": "growth; the deposit rises steeply with a longer dose of Ru(Me-amd)2(CO)2, to several layers", "250 to 275 °C": "unlimited growth", "300 to 650 °C": "etching"}, "°C": [100, 150, 200, 250, 300, 350, 400], "Ru in a cycle": [0, -0.013, 9.9, 56, -130, -2800, -22000], "Ru from the precursor alone, with no sink for its carbon": [0.059, 0.75, 1.9, 1.9, 0.2, 0.12, 0.086], "Ru from the precursor alone, if its residues can form solids, and its carbon graphite, with no barrier": [0.06, 1.4, 5.0, 21, 9.0, 0.61, 0.086], "atoms a nm² in a cycle with longer doses of Ru(Me-amd)2(CO)2": {"200 °C": {"times as long": [1, 10, 100], "Ru": [9.9, 60, 400]}, "225 °C": {"times as long": [1, 10, 100], "Ru": [30, 140, 790]}}, "still_changing_in_the_last_cycle": "100 and 200 °C", "C left in broken ligands by its first dose": [12, 11, 3.8, 3.9, 4.1, 4.6, 6.7], "at_175_°C_where_the_cycles_give_no_growth": {"left_on_each_nm2": {"O*": 13, "CN*": 2.2, "RuO(Me-amd)*": 0.5, "NO*": 0.14}, "most_limiting_step": "RuO* + O* → RuO2*, in the dose and purge of Ru(Me-amd)2(CO)2. Its barrier on the bare face is 1.02 eV. Made ten times faster both ways, it raises the growth a few cycles later from -0.1 to 1.1, the most of 15 tried that pile up no residue. Over the last 20 of 200 more cycles the mean growth is 0.17 with that haste, and -0.1 without."}}, "rev-vdW-DF2, if every adsorbate crowds every other": {"50 to 400 °C": "no growth of Ru, with solid RuO2 favoured", "425 to 450 °C": "etching, with solid RuO2 favoured", "475 to 650 °C": "etching"}}, "one_simulated_cycle": {"about": "Cycle 4 of rev-vdW-DF2's simulation at 325 °C, on each nm². Only the largest amounts are given.", "doses": [{"dose": "Ru(Me-amd)2(CO)2", "gases_given_off_less_taken_up": {"H2(g)": 45, "CO(g)": 33, "CH3NC(CH3)NCH2(g)": 21, "HCN(g)": 21, "Ru(Me-amd)2(CO)2(g)": -16, "CO2(g)": 3.9, "H2O(g)": 2.4}, "left_after_its_purge": {"C2*": 8.1, "O*": 3.7, "RuO*": 0.062}}, {"dose": "O2", "gases_given_off_less_taken_up": {"O2(g)": -22, "CO2(g)": 16}, "left_after_its_purge": {"O*": 15}}]}, "simulated_window_up_to_400_°C": {"rev-vdW-DF2": "225 to 400 °C", "r²SCAN+rVV10": "225 to 400 °C", "optB88-vdW": "250 to 400 °C", "RPBE": "none", "agreement": "The functionals disagree on whether there is one.", "rev-vdW-DF2, if every adsorbate crowds every other": "none", "what the precursor's own deposition leaves of each window if its carbon can also become graphite with no barrier": {"rev-vdW-DF2": "none", "r²SCAN+rVV10": "none", "optB88-vdW": "none"}, "caveat": "Within rev-vdW-DF2's window, a long dose of the precursor by itself favours solid C. It might go on decomposing on that solid, which the model can't show, so a real window may end far lower.", "solids_within_a_cycle": "At 325 °C rev-vdW-DF2 favours solid RuO2 after O2, by 0.66 eV an atom. The model keeps such atoms on top, for another dose to remove, so a real film may be less pure, or that solid.", "self-limited growth, without the window's other conditions": {"rev-vdW-DF2": "225 to 400 °C", "r²SCAN+rVV10": "225 to 400 °C", "optB88-vdW": "125 and 250 to 400 °C", "RPBE": "none"}}}